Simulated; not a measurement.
{"material": "P6₃/mmc Ti₂AlC(0001) on P6₃/mmc Ti₂GaC(0001)", "family": "joints between two conductors", "design": {"substrate": "Ti2GaC", "film": "Ti2AlC", "fit": 1}, "method": "One abrupt interface between two stoichiometric slabs in vacuum, at 0 K, with the film strained to the substrate. Indices are on the axes of each space group's standard setting. Each crystal was relaxed beforehand in r²SCAN+rVV10 in VASP. The learned potential PET-MAD ranked its faces and endings, and with D3 chose the arrangement, and but for magnetic metals and some other magnets set the film's thinning and inner displacements and each slab's far face, which DFT holds as they are. r²SCAN+rVV10 in our DFT code (PAW, 480 eV, dipole correction) relaxed up to 6 Å on each side of the interface, and the same atoms of each slab alone, for up to three pairs of endings. The values are those of the pair with the highest work of separation less the cost of its two cuts, which is the potential's less what the bare slabs gain in DFT.", "check_against_measurements": {"summary": "The works were compared with published values for 30 pairs. The 6 pairs of solid elements, whose values rest on estimated surface energies, were 0.27 J/m² off (root mean square), but the 24 of a metal on a carbide, nitride or boride, mostly measured as liquid drops and then raised by 28% (the median by which the solid metals' calculated surface energies exceed their liquids' measured surface tensions), were 1.3 J/m² too high on average, and their differences hardly beat predicting none (1.15 against 1.26 J/m²). The work functions of 41 faces, nearly all of elements, were 0.31 eV off, and 0.11 eV too low on average. Works between other compounds, and the distance, are unchecked. About a fifth of the library was added after this comparison: most of its magnets, ordered alloys and semimetals, every crystal of over 24 atoms, and those with Pr, Nd or a noble gas.", "properties": {"work of separation": {"bar": "missed, with an error in a change of 1.18 J/m², against a bar of 0.45 and 1.44 for predicting no change", "least_change_taken_as_resolved": "1.45 J/m²"}, "contact potential": {"bar": "missed, with an error in a change of 0.41 eV, against a bar of 0.30 and 0.82 for predicting no change", "least_change_taken_as_resolved": "0.45 eV"}}}, "warnings": ["Nothing tests how far the two crystals would react in time, or whether this interface could be grown. Other faces, endings or oxygen contents can give very different values."], "substrate": {"formula": "Ti2GaC", "space_group": "P6_3/mmc", "lattice_lengths_A": [3.064, 3.064, 13.316], "face": "(0001)", "cells_in_the_ending": 1, "outer_planes_before_relaxing": "Ga, Ti at 2.2 Å", "on_the_relaxed_bare_face": "each element's outermost atom lies at a depth of 0.0 Å for Ga, 2.1 Å for Ti and 3.3 Å for C", "bare_work_function_eV": 4.56}, "film": {"formula": "Ti2AlC", "space_group": "P6_3/mmc", "lattice_lengths_A": [3.052, 3.052, 13.682], "face": "(0001)", "cells_in_the_ending": 1, "outer_planes_before_relaxing": "Ti, C at 1.1 Å, Ti at 2.3 Å", "on_the_relaxed_bare_face": "each element's outermost atom lies at a depth of 0.0 Å for Ti, 1.1 Å for C and 4.5 Å for Al", "note": "The lattice lengths are the unstrained crystal's, and the bare levels the strained film's.", "bare_work_function_eV": 4.82}, "fit": "1 cell of Ti₂AlC(0001) on 1 of Ti₂GaC(0001), with [1-210] along [11-20], in 8.1 Å² and 16 atoms; the film is strained by +0.4% and +0.4% in the plane and −0.2% along its normal", "values": {"work_of_separation_J_per_m2": 4.97, "shortest_distance_across_A": 2.8, "contact_potential_eV": 0.27}, "standard_errors": {"work_of_separation_J_per_m2": 0.28, "contact_potential_eV": 0.14, "shortest_distance_across_A": 0.13}, "definitions": {"work_of_separation_J_per_m2": "The energy to part the interface into two relaxed slabs, with the film still strained.", "shortest_distance_across_A": "The shortest distance between an atom of the substrate and one of the film.", "contact_potential_eV": "The film's work function less the substrate's, on the bare faces that join.", "standard_errors": "Rough allowances for tied endings, a field in a slab, charge in r²SCAN's bands or a semimetal's gap on the k-mesh. They aren't statistical, and leave out the method's own error."}, "search": ["the learned potential PET-MAD, with D3's dispersion, relaxed 64 placings of 4 pairs of endings, and has a work of separation of 5.30 J/m² for this one", "Ti₂GaC ends, before relaxing and in one cell of its face, in Ga, Ti at 2.2 Å", "Ti₂AlC ends, before relaxing and in one cell of its face, in Ti, C at 1.1 Å, Ti at 2.3 Å"], "other_endings": ["in the same DFT with Ti₂GaC ending in Ti, C at 1.1 Å, Ti at 2.3 Å and Ti₂AlC ending in Al, Ti at 2.3 Å, which ranks 0.26 J/m² behind: contact potential −0.56 eV and work of separation 4.71 J/m², with a bare work function of 4.84 eV for Ti₂GaC, a bare work function of 4.28 eV for Ti₂AlC and Al–Ti nearest across (its joined cell's furthest atom, of C, moved 0.02 Å)", "in the same DFT with Ti₂GaC ending in Ti, C at 1.1 Å, Ti at 2.3 Å, which ranks 0.55 J/m² behind: contact potential −0.02 eV and work of separation 4.41 J/m², with a bare work function of 4.84 eV for Ti₂GaC and Ti–Ti nearest across (its joined cell's furthest atom, of Ti, moved 0.03 Å)", "another pair of endings ties with the first, in this ranking or in the potential's alone, so its values could have come first"], "bonding": "shortest distance across 2.80 Å (Ti–Ga, the film's atom first); contacts within 1.17 times their covalent radii and 0.7 Å of both atoms' shortest: Ti–Ga 36.9 per nm² at 2.80–2.81 Å", "structure": {"cell_A": [[3.064, 0.0, 0.0], [-1.532, 2.654, 0.0], [0.0, 0.0, 38.4]], "symbols": "Ti C Ti Ga Ti C Ti Ga Al Ti C Ti Al Ti C Ti", "substrate_atoms": 8, "positions_from_the_learned_potential_A": [[0.0, 1.77, 6.93], [-1.53, 2.65, 8.08], [1.54, 0.89, 9.22], [0.0, 1.77, 11.38], [1.53, 0.88, 13.54], [1.53, 2.65, 14.68], [-0.01, 1.77, 15.83], [1.53, 0.88, 17.99], [1.53, 0.88, 31.47], [-0.01, 1.76, 29.24], [1.53, 2.65, 28.08], [1.53, 0.88, 26.94], [-0.01, 1.76, 24.69], [1.53, 0.88, 22.44], [1.53, 2.65, 21.29], [-0.0, 1.76, 20.16]], "relaxed_positions_A": [[0.0, 1.77, 6.93], [-1.53, 2.65, 8.08], [1.54, 0.89, 9.22], [0.0, 1.77, 11.38], [1.53, 0.88, 13.55], [1.53, 2.65, 14.69], [-0.0, 1.77, 15.83], [1.53, 0.88, 18.01], [1.54, 0.88, 31.52], [0.0, 1.76, 29.29], [1.53, 2.65, 28.13], [1.53, 0.88, 26.99], [0.0, 1.76, 24.74], [1.53, 0.88, 22.47], [1.53, 2.65, 21.33], [-0.0, 1.76, 20.19]], "largest_force_eV_per_A": 0.019}, "run_times": ["structure search with the learned potential PET-MAD and D3 (16 atoms): 68 s on 16 vCPUs (AMD EPYC).", "r²SCAN+rVV10 relaxation of a slab in our DFT code, 7 runs (8 to 16 atoms): 20 to 47 s each on 16 vCPUs (AMD EPYC).", "r²SCAN+rVV10 single point of a slab in our DFT code, 7 runs (8 to 16 atoms): 8 to 26 s each on 16 vCPUs (AMD EPYC, Intel Xeon)."]}